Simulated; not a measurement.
{"formula": "Ba3In2Ga2", "space_group": "C2/m", "property": "optical response and colour of a metal", "method": {"name": "r²SCAN", "program": "dft", "known_error": "In our tests on 21 metals, its reflectance near 633 nm missed the measured one by 4 percentage points in the median, but by 19 to 28 in copper, TiN and AuAl₂, and in an earlier test by 38 in VN."}, "notes": ["The spectrum is that of independent particles, without local fields or spin–orbit coupling. The free electrons' damping isn't calculated, but taken as 0.1 eV. The transitions between bands are smeared by 0.1 eV, and their lifetimes, which would smooth peaks and dips, are left out.", "A reflectance is a flat surface's at normal incidence, and the colour is that of its mirror reflection in daylight. They and ε are means over polarisations. The film is free-standing and has that mean ε, and the sunlight is AM1.5G. The sphere is far smaller than the wavelength, and a value for a range is a mean over photon energy.", "The lowest plasmon is taken as the first energy at which ε₁ rises through zero with an ε₂ under 2, or under 5 if that zero is sharp. The strongest peak of energy loss can lie far higher. Over 8 eV ε₁ often grazes zero, so the plasmon can be many eV wide, and another zero could have counted. Its energy hasn't been tested against measurement."], "values": {"unscreened_plasma_energy_of_free_electrons_eV": 2.41, "least_unscreened_plasma_energy_over_polarisations_eV": 1.19, "polarisation_of_plasmon_and_onset": "in the direction in which the crystal conducts best", "lowest_plasmon_eV": 9.65, "interband_onset_eV": null, "reflectance_percent": {"450 nm": 47, "550 nm": 44, "633 nm": 48, "650 nm": 49}, "permittivity_at_633_nm": {"ε1": 0.09, "ε2": 14}, "interband_ε2": {"0.5 eV": 28, "0.75 eV": 26, "1 eV": 20, "1.25 eV": 19, "1.5 eV": 18, "2 eV": 13, "3 eV": 8.9, "5 eV": 4.7}, "colour_CIELAB": {"L*": 73, "a*": 2, "b*": -2, "C*": 3}, "sunlight_absorbed_by_an_opaque_piece_percent": 51, "daylight_through_a_10_nm_film_percent": 33, "width_of_hyperbolic_range_eV": 0.0, "absorption_of_a_small_sphere_in_water_um2_per_um3": {"400 to 700 nm": 21, "700 to 1350 nm": 6.4}, "mean_interband_ε2_from_800_to_2500_nm": 22}, "structure": {"cell": {"a": 13.148, "b": 4.461, "c": 9.397, "beta": 116.37}, "sites": [["Ba", "2a", 0, 0, 0], ["Ba", "4i", 0.1956, 0, 0.6492], ["In", "4i", 0.4873, 0, 0.6693], ["Ga", "4i", 0.297, 0, 0.0622]], "relaxed_in": "r²SCAN", "starting_structure": "a calculated one from the Alexandria database"}, "ground_state": {"method": "r²SCAN", "program": "dft", "energy_above_hull_meV_per_atom": 36, "magnetic_order": "none"}, "notes_on_the_results": {"notes": ["The free electrons' plasma energy is 2.41 eV (3.6 along b, 1.7 perpendicular to the ab plane and 1.2 along a). The plasmon is given for light polarised in the direction in which the crystal conducts best. That polarisation's ε₁ first rises through zero at 1.25 eV, but with an ε₂ of 18 that is too damped to count as a plasmon. The lowest zero that is sharp, or has little loss, is the plasmon at 9.65 eV.", "For light polarised in the direction in which the crystal conducts best, the ε₂ of the transitions between bands is already over 1 at 0.3 eV, the lowest energy that is looked at, so no onset is given. A clear window, in which it stays under 1 just above the plasmon, is looked for only where the plasmon lies under 5 eV.", "At 633 nm, by axis, ε is −2.9 + 15i at 5° from a, 0.72 + 13i along b and 2.5 + 13i nearly perpendicular to the ab plane. Depending on the polarisation, the reflectance runs from 44 to 53%, a contrast of 9 points.", "The absorption of a small sphere of it in water has no strong, clear peak between 0.5 and 5 eV, but rises to 105 μm² per μm³ by 5 eV. The sphere's plasmon needs ε₁ near −3.5 and a small ε₂.", "From 2.36 eV to 4.04 eV, ε₁ is negative for one polarisation and positive for another, and that is the widest of several such stretches. But to count as hyperbolic it has to be larger in size than ε₂ in both, and no such range is 0.05 eV wide. Within that stretch it comes nearest at 2.96 eV, where ε is −4.3 + 7.7i along b and 3.0 + 7.8i at 21° from a."]}, "run_times": {"this_property": ["r²SCAN single point with independent-particle optics (7 atoms, 240 k-points, 120-point k-mesh for the optics, 124 bands, k·p interpolation between the k-points): 74 s on 4 vCPUs (AMD EPYC)."]}}